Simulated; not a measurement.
{"formula": "Y5Au4Al", "space_group": "P4/mmm", "property": "optical response and colour of a metal", "method": {"name": "r²SCAN", "program": "dft", "known_error": "In our tests on 21 metals, its reflectance near 633 nm missed the measured one by 4 percentage points in the median, but by 19 to 28 in copper, TiN and AuAl₂, and in an earlier test by 38 in VN."}, "notes": ["The spectrum is that of independent particles, without local fields or spin–orbit coupling. The free electrons' damping isn't calculated, but taken as 0.1 eV. The transitions between bands are smeared by 0.1 eV, and their lifetimes, which would smooth peaks and dips, are left out.", "A reflectance is a flat surface's at normal incidence, and the colour is that of its mirror reflection in daylight. They and ε are means over polarisations. The film is free-standing and has that mean ε, and the sunlight is AM1.5G. The sphere is far smaller than the wavelength, and a value for a range is a mean over photon energy.", "r²SCAN puts the filled d bands of Au too high, so any transitions from them begin too low, in a true metal by some tenths of an eV.", "The lowest plasmon is taken as the first energy at which ε₁ rises through zero with an ε₂ under 2, or under 5 if that zero is sharp. The strongest peak of energy loss can lie far higher. Over 8 eV ε₁ often grazes zero, so the plasmon can be many eV wide, and another zero could have counted. Its energy hasn't been tested against measurement."], "structure": {"cell": {"a": 3.586, "c": 18.014}, "sites": [["Y", "1a", 0, 0, 0], ["Y", "2g", 0, 0, 0.1989], ["Y", "2g", 0, 0, 0.3973], ["Au", "2h", 0.5, 0.5, 0.0985], ["Au", "2h", 0.5, 0.5, 0.3012], ["Al", "1d", 0.5, 0.5, 0.5]], "relaxed_in": "r²SCAN", "starting_structure": "a calculated one from the Alexandria database"}, "values": {"unscreened_plasma_energy_of_free_electrons_eV": 4.22, "least_unscreened_plasma_energy_over_polarisations_eV": 3.34, "polarisation_of_plasmon_and_onset": "across c", "lowest_plasmon_eV": 12.22, "interband_onset_eV": null, "reflectance_percent": {"450 nm": 42, "550 nm": 48, "633 nm": 53, "650 nm": 54}, "permittivity_at_633_nm": {"ε1": -3.9, "ε2": 13}, "interband_ε2": {"0.5 eV": 84, "0.75 eV": 58, "1 eV": 27, "1.25 eV": 16, "1.5 eV": 15, "2 eV": 12, "3 eV": 8.6, "5 eV": 5.7}, "plasmonic_quality_−ε1/ε2_at_633_nm": 0.31, "colour_CIELAB": {"L*": 75, "a*": 2, "b*": 7, "C*": 8}, "sunlight_absorbed_by_an_opaque_piece_percent": 41, "daylight_through_a_10_nm_film_percent": 38, "width_of_hyperbolic_range_eV": 0.0, "absorption_of_a_small_sphere_in_water_um2_per_um3": {"400 to 700 nm": 24, "700 to 1350 nm": 7.2}, "mean_interband_ε2_from_800_to_2500_nm": 37}, "ground_state": {"method": "r²SCAN", "program": "dft", "energy_above_hull_meV_per_atom": 44, "magnetic_order": "none"}, "notes_on_the_results": {"notes": ["The free electrons' plasma energy is 4.22 eV (4.6 across c and 3.3 along c). The plasmon is given for light polarised across c, where the crystal conducts best. That polarisation's ε₁ first rises through zero at 2.95 eV, but with an ε₂ of 8.9 that is too damped to count as a plasmon. The lowest zero that is sharp, or has little loss, is the plasmon at 12.22 eV.", "Up to 8 eV, the mean ε₂ of the transitions between bands has local peaks of 84 at 0.5 eV and 7.2 at 6.2 eV. For light polarised across c, the ε₂ of the transitions between bands is already over 1 at 0.3 eV, the lowest energy that is looked at, so no onset is given. A clear window, in which it stays under 1 just above the plasmon, is looked for only where the plasmon lies under 5 eV.", "At 633 nm, depending on the polarisation, it reflects 54% across c and 52% along c, a contrast of 2 points.", "The absorption of a small sphere of it in water has no strong, clear peak between 0.5 and 5 eV, but rises to 60 μm² per μm³ by 5 eV. The sphere's plasmon needs ε₁ near −3.5 and a small ε₂.", "From 3.54 eV to 3.93 eV, ε₁ is negative for one polarisation and positive for another, and that is the widest of several such stretches. But to count as hyperbolic it has to be larger in size than ε₂ in both, and no such range is 0.05 eV wide. Within that stretch it comes nearest at 3.64 eV, where ε is 0.98 + 8.8i across c and −1.1 + 9.5i along c."]}, "run_times": {"this_property": ["r²SCAN single point with independent-particle optics (10 atoms, 288 k-points, 163 bands, k·p interpolation between the k-points): 96 s on 4 vCPUs (AMD EPYC)."]}}